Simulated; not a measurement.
{"material": "BaCuBi", "space_group": "P6_3/mmc (194)", "method": "Plane-wave PAW DFT in our DFT code, on a perfect, fully ordered crystal, which may really be disordered, or stable only at another pressure or temperature. The main method, r²SCAN, relaxed it at 0 K within its space group, and searched its primitive cell for a lower electronic or magnetic state. Its Fermi surface is in r²SCAN, PBEsol, LAK (the meta-GGA of Lebeda, Aschebrock and Kümmel), HSE06 and r²SCAN with spin–orbit coupling, all from that structure and any moments, with no further search. Spin–orbit coupling is left out unless it's named. The interpolated bands were cut into sheets at a row of energies, for a thermal mean at 295 K, and Chambers's formula was summed over the electrons' semiclassical orbits on them, without magnetic breakdown. Except in any section on phonons, the scattering isn't calculated. Every state is assumed to have either the same mean free path λ or the same relaxation time, whose size then cancels from the weak-field Hall coefficient. The Hall tensors for assumed scattering in r²SCAN, PBEsol, LAK and r²SCAN with spin–orbit coupling, at 295 K, and any bands' parts of them, come instead from further runs, in which our own code summed the weak-field limit of Chambers's formula over the sheets' triangles, with no orbits. Those sheets were cut at the usual accuracy.", "definitions": "The Hall tensor R is that of E = (R B) × J, and is negative for electrons. Its mean is a third of its trace. The Hall density is 1/|eR|, from that mean, and counts the carriers only for a single round pocket. ρλ is the resistivity times an equal path, and its mean is that of the mean conductivity. The Hall mobility is the size of the mean R over the mean resistivity, so in an anisotropic metal it mixes directions. It's left out where the anisotropy is extreme, or puts it above the mobility for every choice of axes. The ballistic conductance is per area of the named plane. x lies along a, y in the plane of a and b, and z at right angles to both.", "tests": "Our tests, as shares of a Hall tensor's largest component (or of 0.5e-10 m³/C, if that is more), for assumed scattering: in the main method, finer meshes and sheets moved about 4,000 metals' tensors at 0 K by a median 0.3%, about one in 100 by over 10%, and the worst by 56%. Our own sum over the triangles stands in for the orbits where the usual sheets failed, where ρλ differs over tenfold between directions, or where the tensors at 0 and 295 K lie very far apart. In PBEsol, VASP with BoltzTraP2 repeated 131 cells of up to 8 atoms within a median 2.5% for equal paths and 5% for equal times, though a tenth were over about 20% off, and the worst 73%. The finer settings moved the mean transverse magnetoresistance at 100 T nm by a median 0.3% of itself and up to 20%, where it's over 0.001%. HSE06's k-mesh is twice as coarse as the others', and neither it nor the phonons' meshes were tested.", "lab_check": "Our Hall coefficients missed their lab check, which was fixed beforehand for equal paths. In 15 nonmagnetic compounds at room temperature, two of them silicides and none an aluminide, the main method's differed from the measured ones by a median 59%, with one sign wrong, and 5 of 14 elements' signs were wrong too. For equal times the compounds' differed by 57%, with no sign wrong. With the phonons' own scattering they differed by 39%, with no sign wrong, in the 14 that gave a value. Most of the measurements are of films or were read off figures, and three doubtful ones were left out. Other studies of three of our worst misses, which we looked for only afterwards, differ from those used by up to tenfold and lie nearer to ours, so these figures may overstate our errors up to twofold.", "series": ["Crystals in P6_3/mmc with 2 Ba, 2 Cu and 2 X in the primitive cell: Hall coefficients"], "doubts": ["Dispersion may matter to its structure, and was left out, so any weakly bound layers or chains may lie too far apart.", "Some of these results are doubtful; see the notes after them."], "with_the_phonons'_scattering": "Its phonons weren't calculated, so its stability is unchecked too.", "Hall_coefficient_at_295_K_for_assumed_scattering_1e-10_m3_C": {"r²SCAN": {"equal_mean_free_paths": {"field along a": 5.25, "field along c": 1370.0, "mean": 460.0}, "equal_relaxation_times": {"field along a": 1370.0, "field along c": 9730.0, "mean": 4160.0}}, "PBEsol": {"equal_mean_free_paths": {"field along a": -103.0, "field along c": 19.5, "mean": -62.1}, "equal_relaxation_times": {"field along a": 299.0, "field along c": 687.0, "mean": 429.0}}, "LAK": {"equal_mean_free_paths": {"field along a": 214.0, "field along c": 1900.0, "mean": 778.0}, "equal_relaxation_times": {"field along a": 1960.0, "field along c": 10400.0, "mean": 4770.0}}, "r²SCAN with spin–orbit coupling": {"equal_mean_free_paths": {"field along a": -251.0, "field along c": 67.4, "mean": -145.0}, "equal_relaxation_times": {"field along a": 267.0, "field along c": 564.0, "mean": 366.0}}}, "no_result": {"HSE06": "It has a gap, or at least no Fermi surface that could be resolved at 0 K."}, "its_mean_for_equal_paths": {"sign": "The methods disagree on its sign.", "range_across_methods_1e-10_m3_C": 923.0, "as_percent_of_their_mean_size": 260.0, "equal_times_give_the_opposite_sign_in": ["PBEsol", "r²SCAN with spin–orbit coupling"]}, "from_that_mean": {"r²SCAN": {"sign": "as of holes", "Hall_density_1e22_per_cm3": 0.0136, "Hall_density_per_atom": 0.00419, "Hall_mobility_for_each_nm_of_path_cm2_V_s": 4.41}, "LAK": {"sign": "as of holes", "Hall_density_1e22_per_cm3": 0.00802, "Hall_density_per_atom": 0.00248, "Hall_mobility_for_each_nm_of_path_cm2_V_s": 5.94}}, "by_band_in_r²SCAN_for_equal_paths": {"about": "The bands near the Fermi level, upwards in energy, but for those with next to no part. Two that a screw axis sticks together on a face of the zone count as one.", "bands": [{"percent_of_the_conductivity": 55.4, "part_of_the_mean_Hall_coefficient_1e-10_m3_C": 1500.0}, {"percent_of_the_conductivity": 44.6, "part_of_the_mean_Hall_coefficient_1e-10_m3_C": -1040.0}]}, "magnetoresistance": {"about": "The rise of the resistivity in a field, in % and to no finer than 0.001, for equal paths. It depends only on the field times the path. A mean is over fields and currents along x, y and z. These values have no lab check.", "transverse_mean": {"r²SCAN": {"100 T nm": 6.9, "1000 T nm": 330.0}, "PBEsol": {"100 T nm": 3.1, "1000 T nm": 170.0}, "LAK": {"100 T nm": 7.4, "1000 T nm": 360.0}, "r²SCAN with spin–orbit coupling": {"100 T nm": 2.8, "1000 T nm": 180.0}}, "longitudinal_mean": {"r²SCAN": {"100 T nm": 0.13, "1000 T nm": 1.3}, "PBEsol": {"100 T nm": 0.12, "1000 T nm": 1.7}, "LAK": {"100 T nm": 0.14, "1000 T nm": 1.3}, "r²SCAN with spin–orbit coupling": {"100 T nm": 0.1, "1000 T nm": 1.7}}, "in_r²SCAN_at_100_T_nm": {"field along x": {"current along x": 0.16, "current along y": 4.0, "current along z": 4.0}, "field along y": {"current along x": 4.0, "current along y": 0.16, "current along z": 4.0}, "field along z": {"current along x": 13.0, "current along y": 13.0, "current along z": 0.073}}}, "Fermi_surface": {"r²SCAN": {"rho_lambda_1e-16_ohm_m2": {"along a": 844.0, "along c": 1990.0, "mean": 1040.0}, "mean_speed_1e5_m_s": 3.17, "ballistic_conductance_1e15_S_m2": {"(0001)": 0.00465, "(10-10)": 0.00813, "(11-20)": 0.00819, "(10-11)": 0.00775}}, "PBEsol": {"rho_lambda_1e-16_ohm_m2": {"along a": 216.0, "along c": 478.0, "mean": 264.0}, "mean_speed_1e5_m_s": 3.35, "ballistic_conductance_1e15_S_m2": {"(0001)": 0.019, "(10-10)": 0.0318, "(11-20)": 0.0322, "(10-11)": 0.0304}}, "LAK": {"rho_lambda_1e-16_ohm_m2": {"along a": 1060.0, "along c": 2510.0, "mean": 1310.0}, "mean_speed_1e5_m_s": 3.14, "ballistic_conductance_1e15_S_m2": {"(0001)": 0.00368, "(10-10)": 0.0065, "(11-20)": 0.00653, "(10-11)": 0.00619}}, "r²SCAN with spin–orbit coupling": {"rho_lambda_1e-16_ohm_m2": {"along a": 252.0, "along c": 742.0, "mean": 323.0}, "mean_speed_1e5_m_s": 3.6, "ballistic_conductance_1e15_S_m2": {"(0001)": 0.0138, "(10-10)": 0.0269, "(11-20)": 0.027, "(10-11)": 0.0254}}}, "at_0_K": {"Hall_coefficient_1e-10_m3_C": {"r²SCAN": {"equal_mean_free_paths": {"field along a": -2360.0, "field along c": 856.0, "mean": -1290.0}, "equal_relaxation_times": {"field along a": 3940.0, "field along c": 50500.0, "mean": 19500.0}}, "PBEsol": {"equal_mean_free_paths": {"field along a": -149.0, "field along c": -22.4, "mean": -107.0}, "equal_relaxation_times": {"field along a": 316.0, "field along c": 763.0, "mean": 465.0}}, "LAK": {"equal_mean_free_paths": {"field along a": -5690.0, "field along c": 1780.0, "mean": -3200.0}, "equal_relaxation_times": {"field along a": 11200.0, "field along c": 97300.0, "mean": 39900.0}}, "HSE06": "It has a gap, or at least no Fermi surface that could be resolved at 0 K.", "r²SCAN with spin–orbit coupling": {"equal_mean_free_paths": {"field along a": -345.0, "field along c": 3.91, "mean": -229.0}, "equal_relaxation_times": {"field along a": 279.0, "field along c": 630.0, "mean": 396.0}}}, "largest_change_of_a_component_with_finer_meshes_and_sheets_in_r²SCAN": {"equal_mean_free_paths": {"1e-10_m3_C": 7.2, "percent_of_the_largest_component": 0.3}, "equal_relaxation_times": {"1e-10_m3_C": 250.0, "percent_of_the_largest_component": 0.5}}}, "copper_calculated_likewise": {"Hall_coefficient_at_295_K_1e-10_m3_C": {"with_the_phonons'_scattering": {"r²SCAN": -0.399, "PBEsol": -0.389, "RPBE": -0.477}, "equal_mean_free_paths": {"r²SCAN": -0.357, "PBEsol": -0.358, "LAK": -0.35, "HSE06": -0.375}, "equal_relaxation_times": {"r²SCAN": -0.452, "PBEsol": -0.453, "LAK": -0.444, "HSE06": -0.472}}, "transverse_magnetoresistance_at_100_T_nm_percent": {"r²SCAN": 0.027, "PBEsol": 0.027, "LAK": 0.027, "HSE06": 0.028}}, "structure_in_r²SCAN": {"conventional_cell": {"lengths_A": [4.7179, 4.7179, 9.6179], "angles_deg": [90.0, 90.0, 120.0]}, "primitive_vectors_A": [[4.7179, 0.0, 0.0], [-2.359, 4.0859, 0.0], [0.0, 0.0, 9.6179]], "fractional_sites": [["Ba", 0.0, 0.0, 0.0], ["Ba", 0.0, 0.0, 0.5], ["Cu", 0.3333, 0.6667, 0.25], ["Cu", 0.6667, 0.3333, 0.75], ["Bi", 0.3333, 0.6667, 0.75], ["Bi", 0.6667, 0.3333, 0.25]]}, "notes_on_the_results": {"doubts": ["In r²SCAN, PBEsol, LAK and r²SCAN with spin–orbit coupling its Fermi surface is small, so a slight shift of its bands or slight doping could change these values greatly.", "It has a gap, or nearly one, in HSE06, so it may be no metal. A hybrid's coarse mesh can open a false gap.", "In r²SCAN its bands' parts of the mean Hall coefficient for equal paths nearly cancel, so unequal scattering could change even its sign.", "In r²SCAN its ρλ differs 2.4-fold between directions, so a polycrystal's Hall coefficient can lie far from this mean."]}, "run_times": ["r²SCAN relaxation of the crystal, with a search for lower electronic states, in our DFT code (6 atoms): 58 s on 32 vCPUs (Intel Xeon).", "r²SCAN Fermi sheets at 295 K, with their orbits in a magnetic field, in our DFT code (6 atoms): 23 s on 16 vCPUs (AMD EPYC).", "r²SCAN Fermi sheets at 0 K, with their orbits in a magnetic field, in our DFT code, 2 runs (6 atoms): 14 to 24 s each on 16 vCPUs (AMD EPYC, Intel Xeon).", "PBEsol Fermi sheets at 295 K, with their orbits in a magnetic field, in our DFT code (6 atoms): 18 s on 16 vCPUs (AMD EPYC).", "PBEsol Fermi sheets at 0 K, with their orbits in a magnetic field, in our DFT code (6 atoms): 11 s on 16 vCPUs (Intel Xeon).", "LAK Fermi sheets at 295 K, with their orbits in a magnetic field, in our DFT code (6 atoms): 30 s on 16 vCPUs (Intel Xeon).", "LAK Fermi sheets at 0 K, with their orbits in a magnetic field, in our DFT code (6 atoms): 18 s on 16 vCPUs (AMD EPYC 9755).", "HSE06 Fermi sheets at 295 K, with their orbits in a magnetic field, in our DFT code (6 atoms): 60 s on 16 vCPUs (Intel Xeon).", "HSE06 Fermi sheets at 0 K, with their orbits in a magnetic field, in our DFT code (6 atoms): 33 s on 16 vCPUs (AMD EPYC).", "r²SCAN with spin–orbit coupling Fermi sheets at 295 K, with their orbits in a magnetic field, in our DFT code (6 atoms): 74 s on 16 vCPUs (Intel Xeon).", "r²SCAN with spin–orbit coupling Fermi sheets at 0 K, with their orbits in a magnetic field, in our DFT code (6 atoms): 41 s on 16 vCPUs (AMD EPYC).", "r²SCAN Fermi sheets at 295 K, for the sum over their triangles, in our DFT code (6 atoms): 26 s on 16 vCPUs (AMD EPYC).", "PBEsol Fermi sheets at 295 K, for the sum over their triangles, in our DFT code (6 atoms): 22 s on 16 vCPUs (AMD EPYC).", "LAK Fermi sheets at 295 K, for the sum over their triangles, in our DFT code (6 atoms): 45 s on 16 vCPUs (Intel Xeon).", "r²SCAN with spin–orbit coupling Fermi sheets at 295 K, for the sum over their triangles, in our DFT code (6 atoms): 107 s on 16 vCPUs (AMD EPYC)."]}